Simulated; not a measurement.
{"formula": "TiNb2O7", "space_group": "P1", "property": "elastic stiffness", "method": {"name": "r²SCAN, from the stresses under strains of about 1% with the atoms relaxed, at 0 K", "program": "dft", "known_error": "In our tests of r²SCAN on semiconductors and insulators without moments, the bulk modulus was typically 6% from the measured one (167 crystals), and the shear modulus 4%, mostly too high (57)."}, "notes": ["The constants are the independent ones, in Voigt's notation, with x along a and y in the plane of a and b.", "The first three moduli are a polycrystal's, as Hill's means of Reuss's and Voigt's bounds, and they give the sound speeds and the Debye temperature. The hydrostatic bulk modulus is a single crystal's, in the limit of zero pressure. The minimum conductivity is Cahill's estimate of what vibrations alone would carry in the same solid fully disordered, at high temperature, and isn't the crystal's.", "An elastically stable crystal can still have unstable vibrations.", "The remaining notes are on the crystal's structure and ground state.", "The gap in r²SCAN is typically 20 to 30% too narrow, by our tests."], "values": {"bulk_modulus_GPa": 167, "shear_modulus_GPa": 66.8, "young_modulus_GPa": 177, "poisson_ratio": 0.32, "elastically_stable": true, "elastic_constants_GPa": {"C11": 306, "C12": 122, "C13": 99.3, "C22": 285, "C23": 79.1, "C33": 319, "C44": 52.2, "C55": 51.6, "C66": 47.9, "C14": 1.1, "C15": 0.1, "C16": 0.5, "C24": 1.8, "C25": -0.1, "C26": -0.5, "C34": 9.7, "C35": -0.1, "C36": 0.1, "C45": 0.0, "C46": 0.0, "C56": -0.8}, "density_g_per_cm3": 4.3, "hydrostatic_bulk_modulus_GPa": 167, "bulk_modulus_bounds_GPa": [167, 168], "shear_modulus_bounds_GPa": [62.7, 71.0], "universal_anisotropy_index": 0.66, "bulk_over_shear_modulus": 2.5, "young_moduli_along_x_y_z_GPa": [239, 231, 278], "linear_compressibilities_along_x_y_z_per_TPa": [1.72, 2.21, 2.07], "longitudinal_sound_speed_km_per_s": 7.72, "transverse_sound_speed_km_per_s": 3.94, "mean_sound_speed_km_per_s": 4.42, "debye_temperature_K": 554, "minimum_lattice_thermal_conductivity_W_per_m_K": 1.5}, "measured": ["Measured on TiNb2O7 (monoclinic, C2/m): density 4.34 g/cm³."], "structure": {"cell": {"a": 7.596, "b": 10.395, "c": 11.296, "alpha": 66.68, "beta": 80.31, "gamma": 79.5}, "sites": [["Ti", "1a", 0, 0, 0], ["Ti", "1a", 0.09, 0.6432, 0.0009], ["Ti", "1a", 0.3568, 0.2222, 0.3761], ["Ti", "1a", 0.4859, 0.3315, 0.7368], ["Ti", "1a", 0.5917, 0.6299, 0.0126], ["Ti", "1a", 0.7965, 0.0729, 0.7466], ["Nb", "1a", 0.044, 0.4879, 0.3581], ["Nb", "1a", 0.299, 0.0716, 0.7389], ["Nb", "1a", 0.3929, 0.6941, 0.7451], ["Nb", "1a", 0.4045, 0.3718, 0.0124], ["Nb", "1a", 0.428, 0.8642, 0.3731], ["Nb", "1a", 0.5015, 0.9967, 0.0039], ["Nb", "1a", 0.5365, 0.4885, 0.3744], ["Nb", "1a", 0.8519, 0.2131, 0.3892], ["Nb", "1a", 0.8874, 0.7116, 0.7405], ["Nb", "1a", 0.9064, 0.3718, 0.014], ["Nb", "1a", 0.933, 0.8576, 0.3578], ["Nb", "1a", 0.9824, 0.3363, 0.7343], ["O", "1a", 0.0076, 0.4155, 0.5598], ["O", "1a", 0.0308, 0.1042, 0.777], ["O", "1a", 0.0489, 0.8209, 0.9901], ["O", "1a", 0.071, 0.5501, 0.1757], ["O", "1a", 0.0921, 0.2677, 0.3766], ["O", "1a", 0.1309, 0.6885, 0.7964], ["O", "1a", 0.1471, 0.4245, 0.995], ["O", "1a", 0.1893, 0.8544, 0.3795], ["O", "1a", 0.2442, 0.2827, 0.7497], ["O", "1a", 0.2579, 0.0193, 0.9535], ["O", "1a", 0.3021, 0.4344, 0.3711], ["O", "1a", 0.3199, 0.157, 0.5655], ["O", "1a", 0.341, 0.8847, 0.7584], ["O", "1a", 0.3581, 0.6022, 0.9715], ["O", "1a", 0.3821, 0.2906, 0.1874], ["O", "1a", 0.4019, 0.0411, 0.3894], ["O", "1a", 0.4171, 0.7538, 0.572], ["O", "1a", 0.4329, 0.4846, 0.7899], ["O", "1a", 0.4577, 0.2204, 0.9568], ["O", "1a", 0.4683, 0.9523, 0.1782], ["O", "1a", 0.489, 0.6699, 0.3602], ["O", "1a", 0.5089, 0.4105, 0.5646], ["O", "1a", 0.5318, 0.1024, 0.7777], ["O", "1a", 0.5486, 0.8166, 0.9936], ["O", "1a", 0.57, 0.5482, 0.181], ["O", "1a", 0.5917, 0.2667, 0.3781], ["O", "1a", 0.6308, 0.6885, 0.7926], ["O", "1a", 0.6458, 0.4268, 0.9962], ["O", "1a", 0.6932, 0.8424, 0.3799], ["O", "1a", 0.7422, 0.2829, 0.7512], ["O", "1a", 0.7587, 0.0199, 0.9517], ["O", "1a", 0.8007, 0.4383, 0.3711], ["O", "1a", 0.8214, 0.1572, 0.5728], ["O", "1a", 0.8392, 0.8919, 0.7567], ["O", "1a", 0.8579, 0.6032, 0.9727], ["O", "1a", 0.883, 0.2901, 0.188], ["O", "1a", 0.8921, 0.035, 0.3902], ["O", "1a", 0.919, 0.758, 0.5703], ["O", "1a", 0.9322, 0.4894, 0.7892], ["O", "1a", 0.9565, 0.2219, 0.9565], ["O", "1a", 0.965, 0.9528, 0.1721], ["O", "1a", 1.0054, 0.6673, 0.3586]], "relaxed_in": "r²SCAN", "starting_structure": "a calculated one from the Materials Project"}, "ground_state": {"method": "r²SCAN", "program": "dft", "energy_above_hull_meV_per_atom": 5, "magnetic_order": "none"}, "run_times": {"this_property": ["r²SCAN relaxation in a fixed cell for the elastic constants, 6 runs (60 atoms, 24 k-points): from 7 s (6 steps) to 8 s (8 steps) on one H100 GPU, summing to 44 s.", "r²SCAN relaxation in a fixed cell for the elastic constants, 7 runs (60 atoms, 24 k-points): from 79 s to 3.5 min (both of those: 6 steps) on 16 vCPUs, summing to 13 min.", "Together these used 3.4 vCPU-hours and 44 s of an H100."]}}